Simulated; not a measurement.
{"formula": "Sc8Ru2Sn", "space_group": "Imm2", "property": "plasma frequency and Fermi velocity", "method": {"name": "r²SCAN", "program": "The DFT code and BoltzTraP2 26.3.1", "known_error": "In our tests on 28 metals, its plasma frequencies missed the measured ones by 13% in the median and were mostly too high, most of all in the magnets Fe and FeSn, at 1.7 and 2.6 times the measured."}, "notes": ["BoltzTraP2 interpolated the bands from 408 irreducible k-points. The sums over the Fermi surface are at 300 K, without spin–orbit coupling. The plasma frequency is Drude's, unscreened. All electrons are taken to have one mean free path λ, which isn't calculated. Correlations that make electrons heavier are left out."], "structure": {"cell": {"a": 4.899, "b": 14.77, "c": 6.496}, "sites": [["Sc", "2a", 0, 0, 0], ["Sc", "2b", 0, 0.5, 0.2385], ["Sc", "4d", 0, 0.1736, 0.6549], ["Sc", "4d", 0, 0.2102, 0.114], ["Sc", "4d", 0, 0.3864, 0.7922], ["Ru", "4d", 0, 0.3302, 0.4165], ["Sn", "2a", 0, 0, 0.4427]], "relaxed_in": "r²SCAN", "starting_structure": "a calculated one from the Alexandria database"}, "values": {"plasma_frequency_eV": 1.48, "rms_fermi_velocity_1e5_m_per_s": 1.96, "resistivity_times_mean_free_path_1e-16_ohm_m2": 46.8, "lowest_plasma_frequency_eV": 1.11, "highest_plasma_frequency_eV": 1.71, "resistivity_times_mean_free_path_along_best_axis_1e-16_ohm_m2": 38.2, "resistivity_times_mean_free_path_along_worst_axis_1e-16_ohm_m2": 76.9}, "ground_state": {"method": "r²SCAN", "program": "dft", "energy_above_hull_meV_per_atom": 64, "magnetic_order": "none"}, "notes_on_the_results": {"notes": ["The plasma frequency is 1.71 eV along c, 1.57 along a and 1.11 along b, with a root mean square of 1.48. On their own k-mesh, these sums have 0.47 states per eV and atom at the Fermi level.", "The resistivity times λ is 38.2 × 10⁻¹⁶ Ω m² along a, 40.2 along c and 76.9 along b, with a harmonic mean of 46.8."]}, "run_times": {"this_property": ["r²SCAN single point with band energies, 5 runs (11 atoms, 200 k-points): from 13 s (bands at 65 k-points) to 45 s (bands at 408 k-points) on 16 vCPUs (AMD EPYC), summing to 2.6 min.", "BoltzTraP2, band interpolation and Boltzmann transport, 3 runs (11 atoms, 7 bands): from 3 s (65 irreducible k-points) to 4 s (408 irreducible k-points) on 4 vCPUs (AMD EPYC), summing to 11 s.", "Together these used 43 vCPU-minutes."]}}